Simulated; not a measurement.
{"formula": "GdCuO2", "space_group": "P6_3/mmc", "property": "surface energy and band edges", "of": {"face": "(1 0 -1 1)", "termination": "half a plane of Gd, with O at 0.78 Å beneath it as cut"}, "method": {"name": "r²SCAN on a slab", "program": "dft", "known_error": "Magnets with a gap are untested, and on ten faces of other crystals ionisation energies were on average 0.8 eV too low in r²SCAN and 0.4 eV off in HSE06, and up to 1.7 and 1.1 too low."}, "notes": ["The slab was started in the crystal's magnetic order, and no other was tried at the face.", "The band edges are the crystal's own, and leave out the face's states in the gap.", "The moments are sizes, for each element's outermost atoms, however deep those lie. Each is within a sphere whose radius is about 0.4 of its atom's shortest bond, so a change in that bond at the face changes the value by that alone.", "The cut leaves half of one plane on each side, and a face that ends in a whole plane can have very different values.", "The cut breaks 11.8 Gd–O (2.33 Å) bonds per nm², for the two new faces together.", "The slab's atoms weren't shaken in DFT, so any distortion that orders the orbitals at the face may have been missed. In our tests with a U on six faces whose ions have a choice of orbitals, shaking lowered two surface energies, by 12 and 23%.", "The slab is bare and stoichiometric. A learned potential (PET-OMat, with Tb for Gd) chose its cut and starting positions, from which r²SCAN relaxed it, with its middle held. A reconstruction may have been missed.", "The remaining notes are on the crystal's structure and ground state.", "r²SCAN binds monovalent Cu in oxides too weakly against divalent Cu and the metal, by about 0.1 eV for each Cu atom in our test against measurement. So it makes Cu₂O unstable against CuO and Cu, though the real one is stable.", "The gap in r²SCAN is typically 20 to 30% too narrow, by our tests.", "r²SCAN can choose the wrong magnetic order, or give one to a crystal that really has none."], "values": {"surface_energy_J_per_m2": 1.06, "ionisation_energy_eV": 3.48, "electron_affinity_eV": 0.52, "gap_at_face_eV": 1.79, "filled_surface_states_above_valence_top_eV": 0.18, "empty_surface_states_below_conduction_bottom_eV": 0.99, "tensile_surface_stress_averaged_over_directions_N_per_m": 0.0, "outer_atoms_move_out_from_slab_middle_A": {"Gd": -0.25}, "moment_within_spheres_of_topmost_atoms_μB": {"Gd": 6.72}, "their_moment_within_spheres_in_the_crystal_μB": {"Gd": 6.86}}, "structure": {"cell": {"a": 3.612, "c": 11.329}, "sites": [["Gd", "2a", 0, 0, 0], ["Cu", "2c", "1/3", "2/3", 0.25], ["O", "4f", "1/3", "2/3", 0.0908]], "relaxed_in": "r²SCAN", "starting_structure": "a calculated one from the Open Quantum Materials Database", "slab": {"atoms": 192, "thickness_A": 18.1, "surface_cell": {"a": 7.22, "b": 23.51, "gamma": 90.0}}}, "ground_state": {"method": "r²SCAN", "program": "dft", "energy_above_hull_meV_per_atom": 21, "magnetic_order": "antiferromagnetic"}, "notes_on_the_results": {"notes": ["A calculation of the band edges in HSE06 failed."]}, "run_times": {"this_property": ["The learned potential PET-OMat, first guess at the structure, which DFT may not use (32 atoms): 12 s on 4 vCPUs (AMD EPYC).", "The learned potential PET-OMat, screening and relaxations of candidate slabs, 5 runs: from 7 s (at most 96 atoms) to 6.9 min (at most 163 atoms, 4 faces) on 16 vCPUs, summing to 18 min.", "r²SCAN relaxation in a fixed cell, 5 runs (spin-polarised, cell with vacuum): from 85 s (64 atoms, 6 k-points, 5 steps) to 11 min (128 atoms, 3 k-points, 9 steps) on 16 vCPUs (AMD EPYC), summing to 22 min.", "r²SCAN relaxation in a fixed cell (192 atoms, 3 k-points, spin-polarised, cell with vacuum, 5 steps): 7.3 min on 32 vCPUs (AMD EPYC).", "r²SCAN single point, 12 runs (spin-polarised): from 23 s (32 atoms, 30 k-points) to 7.5 min (192 atoms, 3 k-points, cell with vacuum) on 16 vCPUs (AMD EPYC), summing to 21 min.", "r²SCAN single point with band energies, 2 runs (96 atoms, 6 k-points, spin-polarised, cell with vacuum): 4.2 min (bands at 14 k-points) and 4.6 min (bands at 17 k-points) on 16 vCPUs (AMD EPYC).", "r²SCAN single point with band energies (32 atoms, 18 k-points, bands at 1 k-point, spin-polarised): 44 s on 4 vCPUs (AMD EPYC).", "r²SCAN single point with band energies (192 atoms, 3 k-points, bands at 10 k-points, spin-polarised, cell with vacuum): 11 min on 32 vCPUs (AMD EPYC).", "HSE06 single point with band energies (32 atoms, 18 k-points, bands at 3 k-points, spin-polarised): 74 s on 32 vCPUs (AMD EPYC).", "HSE06 single point, 2 runs (64 atoms, spin-polarised, cell with vacuum): 51 min (2 k-points) and 99 min (4 k-points) on 32 vCPUs (AMD EPYC).", "HSE06 single point, out of memory (128 atoms, 2 k-points, spin-polarised, cell with vacuum): 29 s on 16 vCPUs (AMD EPYC).", "Together these used 109 vCPU-hours.", "These runs were for 3 cuts of its faces together."]}}